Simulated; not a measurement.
{"formula": "Ag5SF5", "space_group": "C2/m", "property": "band gap", "method": {"name": "HSE06, without phonons or spin–orbit coupling", "program": "dft", "known_error": "In our tests HSE06 closed several narrow gaps, of up to 0.3 eV, and an optical one of 0.75 eV. A zero can also be false where the real crystal has a lower symmetry."}, "notes": ["The calculation keeps the crystal's symmetry, so it could miss a gap that needs orbitals or charges to order, or atoms to pair."], "values": {"band_gap_eV": 0.0}, "structure": {"cell": {"a": 10.863, "b": 4.87, "c": 7.015, "beta": 107.76}, "sites": [["Ag", "2a", 0, 0, 0], ["Ag", "4i", 0.3425, 0, 0.6693], ["Ag", "4i", 0.3436, 0, 0.1801], ["S", "2b", 0, 0.5, 0], ["F", "2d", 0, 0.5, 0.5], ["F", "4i", 0.1851, 0, 0.8506], ["F", "4i", 0.2055, 0, 0.3568]], "relaxed_in": "r²SCAN", "starting_structure": "a calculated one from the Alexandria database"}, "ground_state": {"method": "r²SCAN", "program": "dft", "energy_above_hull_meV_per_atom": 57, "band_gap_eV": 0.0, "magnetic_order": "none"}, "run_times": {"this_property": ["HSE06 single point with band energies (11 atoms, 108 k-points, bands at 8 k-points): 41 s on 16 vCPUs (AMD EPYC).", "HSE06 single point (11 atoms, 108 k-points): 27 s on 16 vCPUs (AMD EPYC).", "Together these used 18 vCPU-minutes."]}}